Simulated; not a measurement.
{"formula": "Li5MoO5", "space_group": "C2/m", "property": "altermagnetism and spin splitting", "method": {"name": "r²SCAN+U (U = 2.7 eV on Mo)", "program": "dft", "known_error": "Its classing of a given order agreed with a second analysis for all 137 antiferromagnets in our tests, so it is as sure as the calculated order and structure."}, "notes": ["The remaining notes are on the crystal's structure and ground state.", "The gap in r²SCAN+U may be too narrow, but a U on Mo or W can also open a gap in a crystal that is really a metal.", "r²SCAN+U can choose the wrong magnetic order, or give one to a crystal that really has none.", "A U can give moments to a compound with one d electron that really has none, as it does the metal SrVO₃, and VO₂, whose ions really pair."], "caution": "The crystal's structure or ground state is in some doubt; see the notes after the results.", "structure": {"cell": {"a": 9.67, "b": 4.002, "c": 5.769, "beta": 110.9}, "sites": [["Li", "2a", 0, 0, 0], ["Li", "4i", 0.2892, 0, 0.1659], ["Li", "4i", 0.3148, 0, 0.6341], ["Mo", "2c", 0, 0, 0.5], ["O", "2d", 0, 0.5, 0.5], ["O", "4i", 0.1455, 0, 0.3217], ["O", "4i", 0.1575, 0, 0.8127]], "relaxed_in": "r²SCAN+U (U = 2.7 eV on Mo)", "starting_structure": "a calculated one from the Alexandria database"}, "values": {"is_altermagnet": false, "largest_spin_moment_within_a_sphere_μB": 0.5}, "ground_state": {"method": "r²SCAN+U", "program": "dft", "energy_above_hull_meV_per_atom": 7, "magnetic_order": "antiferromagnetic"}, "notes_on_the_results": {"notes": ["In the calculated order, spins are opposed in all of the Mo–Mo pairs at 4.00 Å and in half at 5.23 Å. The real crystal's pattern can be another.", "It isn't an altermagnet, since a translation takes one spin's atoms to the other's, which makes the two spins' bands the same at every k-point. None of the orders that were searched is one.", "The remaining notes are on the crystal's structure and ground state.", "Against the structure on which the magnetic orders were first compared, the lowest one's relaxation strains the crystal by up to 2.1% and shifts atoms by up to 0.06 Å."]}}